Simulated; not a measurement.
{"formula": "Y6FeSn2", "space_group": "P-62m", "property": "orbital make-up of the electronic states", "method": {"name": "r²SCAN, with Löwdin's projections of the states", "program": "our DFT code", "known_error": "In our tests on 61 crystals, our DFT code and VASP agreed within 0.05 eV on a centre and 1 point on a share nine times in ten, but another choice of orbitals often changes a share by 10 to 60% of itself, and typically moves a centre by 0.1 eV, or by 0.3 for an early metal's d and 0.7 for a metal's p."}, "notes": ["Our DFT code projects the states on free atoms' orbitals, made orthogonal by Löwdin's method, and our own script averages over energy, so counts and shares are approximate.", "A shell's centre is the mean energy of the middle 80% of its filled states, over all its element's atoms, and its marks are the means around their 10% and 90% points. Its count includes its share of the bonds, so a formally empty shell has one too.", "Energies are from the Fermi level, and states are counted down to −12 eV, or −17 for Y 4d, Sn 5s and Sn 5p. A shell may have gaps between its marks, so its centre is a mean and needn't be a level. Weight in a distant band can pull a mark far out, and the centre too.", "Densities of states are of both spins, and are converged to about 5%, except beside narrow peaks and in dips. Those at the Fermi level are averaged over about 0.1 eV, so beside a steep edge they take in its tail.", "The rest of the states lies in shells that aren't named, such as most elements' outer s, or in no orbital, as between the atoms. Most metals' empty p shells aren't projected on, so their neighbours' counts and shares take in part of that weight.", "The d shell of Y is wide enough to take in part of the neighbours' states, so its weight in the filled states and at the Fermi level can be too high.", "These states are calculated without spin–orbit coupling, which would split Sn 5p.", "The remaining notes are on the crystal's structure and ground state.", "r²SCAN puts the magnetic metals Cr, Fe and Co too low in energy beside many of their compounds, so one that has been made can seem unstable, most of all where that element is among its competing phases.", "r²SCAN can give a metal moments that are too large, or that the real one lacks, and can choose the wrong order."], "values": {"filled_shells": {"Y 4d": {"electrons_per_atom": 2.0, "centre_eV": -1.36, "lower_mark_eV": -4.0, "upper_mark_eV": -0.3}, "Fe 3d": {"electrons_per_atom": 6.6, "centre_eV": -2.71, "lower_mark_eV": -3.4, "upper_mark_eV": -0.7}, "Sn 5s": {"electrons_per_atom": 1.4, "centre_eV": -7.33, "lower_mark_eV": -7.8, "upper_mark_eV": -5.7}, "Sn 5p": {"electrons_per_atom": 3.3, "centre_eV": -1.9, "lower_mark_eV": -3.3, "upper_mark_eV": -0.6}}, "states_at_the_fermi_level_per_eV_per_atom": 0.32, "mean_states_per_eV_per_atom_in_ranges_from_the_fermi_level": {"−1.5 to 0 eV": 0.99, "−0.3 to 0 eV": 0.7, "0 to 0.3 eV": 0.37, "0 to 1.5 eV": 0.95}, "shares_at_the_fermi_level_percent": {"Y 4d": 69, "Sn 5p": 9, "Fe 3d": 7, "the rest": 15}, "states_at_the_fermi_level_per_eV_per_atom_of_its_element": {"Y 4d": 0.33, "Fe 3d": 0.2, "Sn 5s": 0.005, "Sn 5p": 0.12}}, "structure": {"cell": {"a": 8.199, "c": 4.329}, "sites": [["Y", "3f", 0.4074, 0, 0], ["Y", "3g", 0.7598, 0, 0.5], ["Fe", "1a", 0, 0, 0], ["Sn", "2d", "1/3", "2/3", 0.5]], "relaxed_in": "r²SCAN", "starting_structure": "a calculated one from the Alexandria database"}, "ground_state": {"method": "r²SCAN", "program": "our DFT code", "energy_above_hull_meV_per_atom": 42, "magnetic_order": "ferrimagnetic"}, "notes_on_the_results": {"notes": ["Within 1.5 eV of the Fermi level the density of states, per eV and atom and averaged over about 0.1 eV, is highest (1.75) at +0.90 eV. It stays above half of that from +0.43 to +1.28 eV. Within 1.5 eV of the Fermi level it is lowest (0.30) at +0.05 eV."]}, "run_times": {"this_property": ["Our DFT code, r²SCAN single point with density of states (9 atoms, 200 k-points, 1,500-point k-mesh for the density of states, spin-polarised): 37 s on 16 vCPUs (AMD EPYC)."]}}